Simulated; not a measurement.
{"formula": "K2Se", "space_group": "Fm-3m", "property": "the band gap in LAK, TASK, mTASK or HLE17, semilocal stand-ins for a hybrid", "method": {"name": "a meta-GGA made for gaps, starting from the crystal as relaxed in r²SCAN+rVV10", "program": "VASP 6.6.1", "settings": {"functional": "HLE17"}, "run_in": "HLE17", "in_general": "Each meta-GGA is self-consistent on the ground state's structure and magnetic order, without spin–orbit coupling. In our tests against measured gaps, mean errors for s–p semiconductors and wide-gap insulators were: TASK +0.1 and −0.5 eV, mTASK +0.4 and +0.5, LAK −0.2 and −2.4, HLE17 −0.3 and −1.7, and r²SCAN −0.6 and −2.5. All were low for oxides with empty d shells, and TASK averaged −0.7 in oxides and fluorides. VASP gives the levels, and our own scripts find the band edges. Any check in GPAW calls Libxc through a wrapper of our own for LAK and HLE17, and makes some of its PAW files afresh.", "caveats": ["HLE17's authors scaled its exchange and correlation empirically, partly to match semiconductors' measured band gaps, and this crystal may have been among those used."]}, "structure": {"cell": {"a": 7.628}, "sites": [["K", "8c", 0.25, 0.25, 0.25], ["Se", "4a", 0, 0, 0]], "relaxed_in": "r²SCAN+rVV10", "starting_structure": "a measured one from the Crystallography Open Database"}, "values": {"band_gap_in_HLE17_in_eV": 3.38, "excess_of_the_least_direct_gap_over_the_band_gap_in_HLE17_in_eV": 0.1}, "notes_on_the_results": {"notes": ["Band gap in HLE17, by VASP, on the structure that r²SCAN+rVV10 gave: 3.38 eV, indirect, from X to Γ. The least direct gap is 3.48 eV, at Γ.", "Band gap in r²SCAN+rVV10 itself, by our DFT code in the ground state: 2.49 eV, indirect, from X to Γ."]}, "run_times": {"this_calculation": ["VASP, HLE17 ground state and band-edge search (3 atoms, 5×5×5 k-mesh): 23 s on 16 vCPUs (AMD EPYC)."]}}